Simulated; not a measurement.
{"material": "amorphous SiO₂/largely crystalline HfO₂ with an oxide layer of 50% La and 50% Y", "family": "dipole layers between amorphous silica and largely crystalline hafnia", "design": {"dopant": "Y", "codopant": "La", "share": 50}, "added_cations_1e14_per_cm2": {"La": 3.63, "Y": 3.63}, "method": "Learned potentials made this structure. NEP89 quenched the two films, and PET-MAD relaxed them, and then, with every mass set to 25 u, melted the middle of the stack at 5000 K, held it at 3200 K for 4.5 ps, cooled it to 1400 K in 9 ps and then to 100 K, and relaxed it. r²SCAN at 500 eV (PAW, Γ point, dipole correction) then relaxed it for up to 12 steps, towards 0.12 eV/Å. Atoms tagged 0 stayed where the potentials put them, and those tagged 2 moved as one body. The undoped stacks' and crystalline oxides' values were calculated beforehand in the DFT code, with the same PAW files. A threshold shift is the vacuum step of a blank, which is the same stack with a layer of HfO₂, less this stack's.", "check_against_measurements": "This method missed its check: for six elements, differences between mean shifts were 0.32 V off, where 0.25 was allowed and predicting no change gives 0.44. That supports a large change's direction, and not its size. The other quantities are unchecked. Measured with Y alone, in other stacks: −0.14 V for 0.1 nm of its oxide, and −0.22 V for 0.7 nm (Zheng et al., IEEE Transactions on Electron Devices, 2022).", "limits": "There is no silicon channel, gate metal or fixed charge, and the layer was put at the interface by hand. The potentials have no explicit long-range electrostatics. PET-MAD's energies favour large dipoles more than r²SCAN's do, so it probably exaggerates differences between layers. The slab's free faces can set its gap. The melt's height is fixed by an assumed volume for each oxide, which the added thickness mostly repeats.", "note": "This is one small glass. Its step scatters from glass to glass by 0.6 to 1.2 V, depending on the layer, so only the mean of many is a prediction. A state's shares are as the DFT code divides it among the atoms, and another division would give other shares.", "zero_of_the_shifts": "The blank only adds HfO₂ to HfO₂, which should shift nothing, yet its vacuum step lies 0.26 ± 0.05 V from that of the stack with no layer, for an unknown cause. So the zero of these shifts is unsure by about that much, and those from the blank were mostly more negative than the measured ones.", "threshold_shift_of_all_cells_V": {"mean": -0.47, "standard_error": 0.073, "cells": 127, "mean_from_the_stack_with_no_layer": -0.209}, "r2SCAN": {"vacuum_step_hafnia_less_silica_eV": -0.164, "slab_gap_eV": 3.954, "highest_filled_state_shares": {"Si": 0.0, "O": 0.95, "Hf": 0.05, "La": 0.0, "Y": 0.0}, "lowest_empty_state_shares": {"Si": 0.11, "O": 0.59, "Hf": 0.04, "La": 0.22, "Y": 0.04}, "threshold_shift_V": -0.798, "largest_force_left_eV_per_angstrom": 0.062, "dopants": {"La": {"effective_coordination_number": 4.62, "oxygen_bond_angstrom": 2.365, "share_of_its_oxygens_on_Si": 0.47, "share_of_its_oxygens_on_Hf": 0.47}, "Y": {"effective_coordination_number": 5.76, "oxygen_bond_angstrom": 2.26, "share_of_its_oxygens_on_Si": 0.23, "share_of_its_oxygens_on_Hf": 0.82}}, "Si_O_Si_bridges": 43, "oxygens_on_one_Si": 10, "O_O_bonds": 0}, "structure_from_the_learned_potentials": {"cell_angstrom": [10.5, 10.5, 29.0], "elements": "Si O Si O O Si Si O Si O O O O Si O Si O O O O Si O Si O O Si Si Si O O O O Si O O Si O O O Si O O O Si O Si O O O O O O O Si Si O O O O O O O Si Si Si O Si O O Si O O Hf Hf Hf Hf Hf O O O Hf Hf O Hf Hf O O O O O O Hf O O O O O O Hf Hf O Hf O O O O O O Hf O O O Hf O Hf O Hf Hf O O O O O Hf O Hf O O O O O Hf Hf O Hf Hf O O O O O O O O La O O O O O O O O La Y La O Y La O O Y O Y", "tags": "11110010100100000000010111100001010100101010001010110011000111111111001122212222211122112112121211111212111212122212112122121212122112212111212211111111111111111111", "positions_angstrom": [[6.856, 4.761, 8.876], [5.721, 0.156, 17.879], [2.018, 2.091, 10.981], [0.845, 2.098, 12.173], [0.617, 8.298, 5.562], [5.634, 7.336, 8.243], [2.804, 3.573, 15.128], [6.863, 6.361, 8.692], [9.839, 2.756, 12.558], [8.092, 10.269, 7.638], [0.619, 5.64, 5.698], [4.872, 7.781, 9.607], [3.835, 1.949, 5.072], [0.667, 4.243, 6.528], [4.625, 6.351, 7.417], [8.202, 0.136, 6.044], [4.425, 3.103, 7.313], [7.179, 9.641, 5.232], [0.771, 4.534, 8.126], [8.822, 2.155, 8.273], [4.677, 1.736, 8.152], [5.306, 4.397, 9.442], [8.435, 2.931, 6.906], [2.692, 9.304, 9.54], [9.846, 4.149, 11.763], [4.819, 4.861, 13.27], [4.676, 1.102, 10.948], [1.352, 7.004, 6.158], [7.817, 1.752, 5.921], [5.42, 7.312, 5.07], [9.778, 3.491, 6.206], [0.172, 9.454, 10.214], [3.579, 0.453, 5.715], [1.202, 3.794, 15.272], [2.006, 3.444, 6.095], [3.965, 8.839, 10.464], [9.753, 10.49, 5.564], [1.272, 7.04, 7.792], [5.015, 10.108, 10.526], [5.799, 8.831, 5.637], [6.02, 1.629, 11.675], [2.869, 7.014, 5.61], [3.268, 1.275, 11.81], [7.788, 0.97, 8.687], [6.238, 1.427, 8.476], [0.658, 9.84, 6.06], [8.087, 4.537, 9.929], [2.009, 0.063, 5.505], [8.622, 6.531, 11.671], [0.725, 9.852, 7.669], [7.89, 0.345, 10.169], [7.372, 9.939, 12.568], [3.978, 0.544, 7.293], [3.627, 3.347, 5.918], [3.852, 4.681, 10.289], [1.502, 1.168, 9.736], [5.976, 8.555, 7.23], [4.214, 4.76, 5.319], [7.401, 4.099, 7.429], [5.029, 6.273, 14.07], [1.185, 0.272, 15.522], [4.139, 1.879, 9.642], [9.233, 5.327, 10.82], [1.259, 5.855, 8.938], [7.44, 0.783, 11.687], [4.52, 5.158, 11.688], [1.265, 10.064, 9.234], [3.671, 8.592, 12.033], [4.566, 9.791, 5.154], [4.319, 6.324, 5.814], [0.057, 6.015, 10.041], [2.787, 5.721, 9.562], [6.872, 4.378, 22.398], [9.459, 2.624, 23.496], [4.209, 9.627, 23.489], [7.748, 7.717, 17.402], [9.461, 9.624, 23.494], [8.312, 0.878, 23.922], [5.463, 6.125, 21.913], [2.741, 6.127, 22.109], [1.625, 4.378, 22.4], [0.195, 5.949, 19.738], [9.137, 3.745, 16.698], [0.198, 2.524, 19.709], [9.458, 6.123, 23.496], [5.503, 4.38, 23.872], [9.471, 4.228, 19.643], [8.982, 7.677, 15.83], [0.252, 7.88, 23.862], [7.74, 9.381, 18.435], [4.068, 2.527, 18.151], [1.625, 7.878, 22.392], [9.123, 0.143, 16.288], [8.311, 4.378, 23.924], [0.177, 9.08, 13.595], [0.252, 4.373, 23.87], [1.406, 7.747, 20.004], [1.424, 0.944, 20.301], [7.52, 3.294, 15.014], [2.898, 4.172, 18.453], [1.476, 4.36, 20.232], [6.874, 7.872, 22.394], [4.156, 8.458, 19.546], [2.738, 2.63, 22.112], [6.798, 0.91, 20.288], [6.959, 4.71, 16.251], [6.17, 7.864, 16.139], [0.214, 2.62, 21.914], [5.385, 2.495, 19.725], [7.993, 6.123, 22.102], [4.149, 9.799, 14.88], [5.459, 2.636, 21.913], [6.875, 0.877, 22.394], [2.738, 9.628, 22.101], [2.762, 10.007, 19.858], [5.501, 0.879, 23.861], [7.687, 0.849, 17.616], [5.905, 9.656, 19.714], [8.312, 7.87, 23.922], [6.588, 7.787, 20.301], [7.988, 2.629, 22.108], [3.062, 7.881, 23.919], [9.45, 1.58, 18.504], [4.209, 2.629, 23.499], [1.332, 5.704, 18.061], [1.623, 0.877, 22.395], [6.615, 6.145, 18.2], [3.062, 0.876, 23.92], [9.218, 6.377, 18.253], [0.211, 9.628, 21.908], [5.503, 7.878, 23.865], [10.374, 9.22, 15.541], [5.363, 6.109, 19.831], [3.061, 4.381, 23.93], [4.21, 6.128, 23.498], [7.903, 4.446, 18.32], [5.461, 9.623, 21.906], [4.272, 0.677, 20.062], [6.101, 3.917, 13.673], [6.959, 1.666, 15.829], [0.218, 6.123, 21.915], [9.418, 2.956, 14.116], [0.252, 0.872, 23.868], [7.985, 9.625, 22.112], [0.012, 5.718, 16.128], [6.913, 2.7, 18.348], [2.673, 3.54, 10.668], [4.229, 4.278, 19.982], [3.996, 6.091, 18.23], [6.711, 4.508, 20.186], [3.405, 4.217, 13.76], [3.194, 2.017, 15.154], [8.673, 1.741, 12.073], [2.356, 10.346, 13.616], [5.209, 5.876, 16.313], [9.351, 8.658, 11.741], [1.331, 2.826, 18.069], [3.955, 0.711, 16.744], [5.646, 8.553, 13.881], [2.55, 9.934, 17.922], [3.43, 4.462, 16.362], [2.476, 7.664, 18.014], [1.18, 7.832, 16.231], [0.099, 2.034, 16.376]]}, "structure_after_r2SCAN": {"cell_angstrom": [10.5, 10.5, 29.0], "elements": "Si O Si O O Si Si O Si O O O O Si O Si O O O O Si O Si O O Si Si Si O O O O Si O O Si O O O Si O O O Si O Si O O O O O O O Si Si O O O O O O O Si Si Si O Si O O Si O O Hf Hf Hf Hf Hf O O O Hf Hf O Hf Hf O O O O O O Hf O O O O O O Hf Hf O Hf O O O O O O Hf O O O Hf O Hf O Hf Hf O O O O O Hf O Hf O O O O O Hf Hf O Hf Hf O O O O O O O O La O O O O O O O O La Y La O Y La O O Y O Y", "tags": "11110010100100000000010111100001010100101010001010110011000111111111001122212222211122112112121211111212111212122212112122121212122112212111212211111111111111111111", "positions_angstrom": [[6.845, 4.756, 8.87], [5.572, 0.05, 17.606], [2.027, 2.102, 10.906], [0.831, 2.082, 12.062], [0.617, 8.298, 5.562], [5.634, 7.336, 8.243], [2.707, 3.497, 14.884], [6.863, 6.361, 8.692], [9.839, 2.729, 12.453], [8.092, 10.269, 7.638], [0.619, 5.64, 5.698], [4.884, 7.788, 9.598], [3.835, 1.949, 5.072], [0.667, 4.243, 6.528], [4.625, 6.351, 7.417], [8.202, 0.136, 6.044], [4.425, 3.103, 7.313], [7.179, 9.641, 5.232], [0.771, 4.534, 8.126], [8.822, 2.155, 8.273], [4.677, 1.736, 8.152], [5.292, 4.384, 9.374], [8.435, 2.931, 6.906], [2.728, 9.323, 9.44], [9.88, 4.173, 11.747], [4.775, 4.854, 13.125], [4.664, 1.104, 10.941], [1.352, 7.004, 6.158], [7.817, 1.752, 5.921], [5.42, 7.312, 5.07], [9.778, 3.491, 6.206], [0.248, 9.499, 10.238], [3.579, 0.453, 5.715], [1.108, 3.745, 14.985], [2.006, 3.444, 6.095], [3.947, 8.844, 10.419], [9.753, 10.49, 5.564], [1.272, 7.04, 7.792], [5.003, 10.105, 10.534], [5.799, 8.831, 5.637], [6.018, 1.647, 11.625], [2.869, 7.014, 5.61], [3.245, 1.282, 11.763], [7.788, 0.97, 8.687], [6.238, 1.427, 8.476], [0.658, 9.84, 6.06], [8.074, 4.514, 9.917], [2.009, 0.063, 5.505], [8.56, 6.487, 11.663], [0.725, 9.852, 7.669], [7.846, 0.263, 10.132], [7.373, 9.982, 12.549], [3.978, 0.544, 7.293], [3.627, 3.347, 5.918], [3.834, 4.697, 10.209], [1.537, 1.196, 9.637], [5.976, 8.555, 7.23], [4.214, 4.76, 5.319], [7.401, 4.099, 7.429], [4.913, 6.258, 13.94], [1.064, 0.179, 15.356], [4.139, 1.877, 9.63], [9.21, 5.312, 10.807], [1.23, 5.864, 8.933], [7.427, 0.799, 11.637], [4.511, 5.226, 11.563], [1.296, 10.087, 9.208], [3.586, 8.568, 11.956], [4.566, 9.791, 5.154], [4.319, 6.324, 5.814], [0.004, 6.041, 10.008], [2.762, 5.749, 9.52], [6.716, 4.28, 22.138], [9.304, 2.526, 23.236], [4.053, 9.529, 23.229], [7.635, 7.631, 17.234], [9.306, 9.526, 23.234], [8.157, 0.78, 23.662], [5.307, 6.027, 21.653], [2.586, 6.028, 21.849], [1.47, 4.28, 22.14], [0.051, 5.848, 19.485], [8.994, 3.718, 16.42], [0.072, 2.43, 19.453], [9.303, 6.025, 23.236], [5.348, 4.282, 23.613], [9.344, 4.132, 19.384], [8.831, 7.614, 15.626], [0.097, 7.781, 23.602], [7.616, 9.31, 18.217], [3.927, 2.45, 17.919], [1.47, 7.78, 22.133], [8.986, 0.068, 16.07], [8.156, 4.28, 23.664], [0.011, 9.07, 13.393], [0.096, 4.275, 23.61], [1.261, 7.639, 19.756], [1.282, 0.847, 20.036], [7.447, 3.244, 14.848], [2.757, 4.09, 18.218], [1.337, 4.26, 19.971], [6.719, 7.774, 22.134], [4.022, 8.34, 19.304], [2.583, 2.531, 21.853], [6.643, 0.814, 20.022], [6.757, 4.561, 16.12], [6.047, 7.8, 15.99], [0.058, 2.522, 21.654], [5.238, 2.412, 19.482], [7.838, 6.025, 21.842], [3.996, 9.734, 14.73], [5.304, 2.537, 21.653], [6.72, 0.779, 22.135], [2.583, 9.53, 21.841], [2.608, 9.889, 19.634], [5.346, 0.781, 23.601], [7.543, 0.763, 17.392], [5.753, 9.562, 19.453], [8.157, 7.772, 23.662], [6.462, 7.697, 20.039], [7.832, 2.531, 21.848], [2.906, 7.783, 23.66], [9.306, 1.536, 18.237], [4.054, 2.531, 23.239], [1.18, 5.608, 17.799], [1.467, 0.779, 22.135], [6.471, 6.068, 17.991], [2.906, 0.778, 23.66], [9.076, 6.302, 18.043], [0.055, 9.53, 21.649], [5.347, 7.78, 23.606], [10.22, 9.152, 15.341], [5.2, 6.048, 19.59], [2.906, 4.282, 23.67], [4.055, 6.03, 23.238], [7.742, 4.357, 18.114], [5.306, 9.525, 21.646], [4.118, 0.567, 19.782], [6.083, 3.947, 13.478], [6.874, 1.608, 15.593], [0.062, 6.024, 21.656], [9.367, 2.794, 13.995], [0.097, 0.774, 23.608], [7.829, 9.526, 21.852], [-0.114, 5.646, 15.854], [6.767, 2.604, 18.118], [2.662, 3.555, 10.58], [4.084, 4.203, 19.742], [3.835, 6.01, 18.002], [6.562, 4.412, 19.938], [3.38, 4.13, 13.539], [3.054, 1.931, 14.918], [8.664, 1.803, 11.837], [2.216, 10.267, 13.451], [5.078, 5.799, 16.139], [9.222, 8.642, 11.555], [1.2, 2.734, 17.808], [3.75, 0.634, 16.564], [5.576, 8.546, 13.82], [2.379, 9.807, 17.702], [3.319, 4.367, 16.132], [2.317, 7.574, 17.765], [1.038, 7.746, 15.97], [-0.041, 1.971, 16.129]]}, "run_times": ["melt and quench of 2 cells with the learned potential PET-MAD, 64 runs (164 atoms): 2,555 to 6,030 s each on 4 vCPUs (AMD EPYC, Intel Xeon).", "r²SCAN relaxation, 128 runs (164 atoms): 91 to 1,056 s each on 16 vCPUs (AMD EPYC, Intel Xeon).", "HSE06 single point, 4 runs (164 atoms): 394 to 1,043 s each on 16 vCPUs (AMD EPYC, Intel Xeon)."]}